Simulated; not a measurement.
{"material": "P6/mmm YSi₂(10-10) on P2₁/c MoO₂(010)", "family": "joints between two conductors", "design": {"substrate": "MoO2", "film": "YSi2 P6/mmm", "fit": 1}, "method": "One abrupt interface between two stoichiometric slabs in vacuum, at 0 K, with the film strained to the substrate. Indices are on the axes of each space group's standard setting. Each crystal was relaxed beforehand in r²SCAN+rVV10 in VASP. The learned potential PET-MAD ranked its faces and endings, and with D3 chose the arrangement, and but for magnetic metals and some other magnets set the film's thinning and inner displacements and each slab's far face, which DFT holds as they are. r²SCAN+rVV10 in our DFT code (PAW, 480 eV, dipole correction) relaxed up to 6 Å on each side of the interface, and the same atoms of each slab alone, for up to three pairs of endings. The values are those of the pair with the highest work of separation less the cost of its two cuts, which is the potential's less what the bare slabs gain in DFT.", "check_against_measurements": {"summary": "The works were compared with published values for 30 pairs. The 6 pairs of solid elements, whose values rest on estimated surface energies, were 0.27 J/m² off (root mean square), but the 24 of a metal on a carbide, nitride or boride, mostly measured as liquid drops and then raised by 28% (the median by which the solid metals' calculated surface energies exceed their liquids' measured surface tensions), were 1.3 J/m² too high on average, and their differences hardly beat predicting none (1.15 against 1.26 J/m²). The work functions of 41 faces, nearly all of elements, were 0.31 eV off, and 0.11 eV too low on average. Works between other compounds, and the distance, are unchecked. About a fifth of the library was added after this comparison: most of its magnets, ordered alloys and semimetals, every crystal of over 24 atoms, and those with Pr, Nd or a noble gas.", "properties": {"work of separation": {"bar": "missed, with an error in a change of 1.18 J/m², against a bar of 0.45 and 1.44 for predicting no change", "least_change_taken_as_resolved": "1.45 J/m²"}, "contact potential": {"bar": "missed, with an error in a change of 0.41 eV, against a bar of 0.30 and 0.82 for predicting no change", "least_change_taken_as_resolved": "0.45 eV"}}}, "warnings": ["MoO₂ is taken to have no magnetic order, and so has no spin here, whether or not r²SCAN would give it a moment.", "Nothing tests how far the two crystals would react in time, or whether this interface could be grown. Other faces, endings or oxygen contents can give very different values."], "caution": "Some of these results are doubtful; see the notes after them.", "substrate": {"formula": "MoO2", "space_group": "P2_1/c", "lattice_lengths_A": [5.534, 4.865, 5.636], "face": "(010)", "cells_in_the_ending": 1, "outer_planes_before_relaxing": "O₂, Mo₂ at 1.1 Å, O₂ at 2.1 Å, O₂ at 2.5 Å", "on_the_relaxed_bare_face": "each element's outermost atom lies at a depth of 0.0 Å for O and 1.3 Å for Mo", "bare_work_function_eV": 6.11}, "film": {"formula": "YSi2", "space_group": "P6/mmm", "lattice_lengths_A": [4.067, 4.067, 3.975], "face": "(10-10)", "cells_in_the_ending": 1, "outer_planes_before_relaxing": "Si, Y at 1.2 Å, Si at 2.3 Å", "on_the_relaxed_bare_face": "each element's outermost atom lies at a depth of 0.0 Å for Si and 1.1 Å for Y", "note": "The lattice lengths are the unstrained crystal's, and the bare levels the strained film's.", "bare_work_function_eV": 4.59}, "fit": "5 cells of YSi₂(10-10) on 3 of MoO₂(010), with [1-21-3] along [001], in 80.9 Å² and 150 atoms; the film is strained by +1.2% and −1.2% in the plane and +0.5% along its normal", "values": {"work_of_separation_J_per_m2": 1.97, "shortest_distance_across_A": 1.66, "contact_potential_eV": -1.52}, "standard_errors": {}, "definitions": {"work_of_separation_J_per_m2": "The energy to part the interface into two relaxed slabs, with the film still strained.", "shortest_distance_across_A": "The shortest distance between an atom of the substrate and one of the film.", "contact_potential_eV": "The film's work function less the substrate's, on the bare faces that join."}, "search": ["the learned potential PET-MAD, with D3's dispersion, relaxed 32 placings, and has a work of separation of 1.72 J/m² for this one", "MoO₂ ends, before relaxing and in one cell of its face, in O₂, Mo₂ at 1.1 Å, O₂ at 2.1 Å, O₂ at 2.5 Å", "YSi₂ ends, before relaxing and in one cell of its face, in Si, Y at 1.2 Å, Si at 2.3 Å"], "other_endings": [], "bonding": "shortest distance across 1.66 Å (Si–O, the film's atom first); contacts within 1.17 times their covalent radii and 0.7 Å of both atoms' shortest: Si–O 7.4 per nm² at 1.66–1.81 Å, Y–O 4.9 per nm² at 2.21–2.40 Å, Si–Mo 3.7 per nm² at 2.38–2.83 Å", "structure": {"cell_A": [[2.835, 4.871, 0.0], [-13.766, 4.871, 0.0], [0.0, 0.0, 40.32]], "symbols": "O O Mo Mo O O O O Mo Mo O O O O Mo Mo O O O O Mo Mo O O O O Mo Mo O O O O Mo Mo O O O O Mo Mo O O O O Mo Mo O O O O Mo Mo O O O O Mo Mo O O O O Mo Mo O O O O Mo Mo O O O O Mo Mo O O O O Mo Mo O O O O Mo Mo O O Si Y Si Si Y Si Si Y Si Si Y Si Si Y Si Si Y Si Si Y Si Si Y Si Si Y Si Si Y Si Si Y Si Si Y Si Si Y Si Si Y Si Si Y Si Si Y Si Si Y Si Si Y Si Si Y Si Si Y Si", "substrate_atoms": 90, "positions_from_the_learned_potential_A": [[-8.07, 4.88, 7.34], [-9.09, 7.57, 7.63], [-3.33, 5.97, 8.68], [-10.2, 8.64, 8.78], [-5.0, 6.81, 9.55], [-9.24, 4.24, 9.61], [-7.78, 6.7, 10.01], [-11.87, 4.43, 10.08], [-6.17, 6.25, 11.1], [-7.48, 8.35, 11.16], [-4.6, 5.31, 12.04], [-5.85, 7.91, 12.15], [-7.28, 5.46, 12.46], [-8.72, 7.75, 12.55], [-3.37, 5.91, 13.5], [-10.26, 8.7, 13.58], [-4.92, 6.85, 14.48], [-9.19, 4.29, 14.61], [-7.79, 6.74, 14.89], [-11.85, 4.42, 15.01], [-6.15, 6.26, 15.91], [-7.46, 8.38, 16.01], [-4.61, 5.35, 16.93], [-5.86, 7.83, 17.06], [-7.29, 5.43, 17.27], [-8.65, 7.83, 17.48], [-3.39, 5.82, 18.47], [-10.24, 8.72, 18.49], [-5.23, 6.74, 19.55], [-9.49, 4.38, 19.47], [-13.6, 4.88, 7.34], [-0.85, 2.7, 7.63], [-8.86, 5.97, 8.68], [-1.97, 3.77, 8.78], [-10.53, 6.81, 9.55], [1.83, 4.24, 9.61], [0.45, 1.83, 10.01], [-0.8, 4.43, 10.08], [-11.71, 6.25, 11.1], [0.75, 3.48, 11.16], [-10.13, 5.31, 12.04], [-11.38, 7.91, 12.15], [-12.81, 5.46, 12.46], [-0.49, 2.87, 12.55], [-8.9, 5.91, 13.5], [-2.03, 3.83, 13.58], [-10.45, 6.86, 14.49], [1.86, 4.26, 14.59], [0.45, 1.83, 14.91], [-0.81, 4.39, 15.02], [-11.64, 6.26, 15.94], [0.79, 3.46, 15.99], [-10.14, 5.37, 16.97], [-11.37, 7.89, 17.06], [-12.84, 5.5, 17.34], [-0.45, 2.9, 17.55], [-8.76, 6.06, 18.48], [-2.12, 3.7, 18.42], [-10.53, 6.73, 19.49], [1.67, 4.26, 19.51], [-2.54, 4.88, 7.34], [-6.39, 2.7, 7.63], [-0.63, 1.09, 8.68], [-7.5, 3.77, 8.78], [-2.3, 1.94, 9.55], [-3.71, 4.24, 9.61], [-5.08, 1.83, 10.01], [-6.33, 4.43, 10.08], [-3.47, 1.38, 11.1], [-4.78, 3.48, 11.16], [0.94, 5.31, 12.04], [-3.15, 3.04, 12.15], [-1.74, 5.46, 12.46], [-6.03, 2.87, 12.55], [-0.67, 1.04, 13.5], [-7.56, 3.83, 13.58], [-2.24, 1.97, 14.49], [-3.68, 4.26, 14.57], [-5.13, 1.83, 14.91], [-6.33, 4.41, 14.99], [-3.51, 1.36, 15.92], [-4.76, 3.5, 15.94], [0.91, 5.29, 16.92], [-3.17, 2.99, 16.98], [-1.77, 5.42, 17.39], [-5.92, 2.95, 17.61], [-0.74, 1.04, 18.27], [-7.68, 3.87, 18.47], [-2.22, 1.9, 19.31], [-4.1, 4.02, 19.43], [-10.13, 4.11, 32.98], [-4.82, 7.52, 31.89], [-6.23, 5.08, 30.71], [-6.77, 7.03, 29.5], [-4.3, 5.57, 28.29], [-6.77, 7.03, 27.18], [-10.13, 4.11, 25.99], [-4.86, 7.5, 24.87], [-6.22, 4.96, 23.68], [-6.83, 6.78, 22.35], [-4.27, 5.63, 21.45], [-6.84, 6.29, 19.94], [-11.18, 8.01, 32.98], [-8.71, 6.55, 31.89], [-10.12, 4.11, 30.71], [-10.66, 6.06, 29.5], [-8.19, 4.59, 28.29], [-10.66, 6.06, 27.18], [-11.18, 8.01, 25.99], [-8.74, 6.43, 24.84], [-10.21, 3.89, 23.63], [-11.03, 5.58, 22.21], [-8.29, 4.32, 21.45], [-11.06, 5.09, 19.75], [-1.3, 2.16, 32.98], [-12.6, 5.57, 31.89], [-11.17, 8.01, 30.71], [2.06, 5.08, 29.5], [-9.24, 8.49, 28.29], [2.06, 5.08, 27.18], [-1.3, 2.16, 25.99], [-12.61, 5.52, 24.89], [-11.16, 7.71, 23.56], [2.08, 5.08, 22.7], [-9.29, 7.73, 21.3], [0.07, 0.28, 20.52], [-2.35, 6.06, 32.98], [0.12, 4.6, 31.89], [-1.3, 2.16, 30.71], [-1.83, 4.11, 29.5], [0.64, 2.65, 28.29], [-1.83, 4.11, 27.18], [-2.36, 6.06, 25.99], [0.16, 4.63, 24.93], [-1.2, 2.32, 23.65], [-1.73, 4.39, 22.65], [0.66, 3.1, 21.2], [-1.55, 4.92, 20.42], [-6.24, 5.09, 32.98], [-3.77, 3.63, 31.89], [-2.35, 6.06, 30.71], [-5.72, 3.13, 29.5], [-3.25, 1.67, 28.29], [-5.72, 3.13, 27.18], [-6.24, 5.08, 25.99], [-3.74, 3.71, 24.88], [-2.33, 6.33, 23.7], [-5.68, 3.2, 22.22], [-2.98, 2.22, 21.31], [-5.55, 3.18, 19.37]], "relaxed_positions_A": [[-8.07, 4.88, 7.34], [-9.09, 7.57, 7.63], [-3.33, 5.97, 8.68], [-10.2, 8.64, 8.78], [-5.0, 6.81, 9.55], [-9.24, 4.24, 9.61], [-7.78, 6.7, 10.01], [-11.87, 4.43, 10.08], [-6.17, 6.25, 11.1], [-7.48, 8.35, 11.16], [-4.6, 5.31, 12.04], [-5.85, 7.91, 12.15], [-7.28, 5.46, 12.46], [-8.72, 7.75, 12.55], [-3.37, 5.91, 13.5], [-10.26, 8.7, 13.58], [-4.92, 6.85, 14.48], [-9.19, 4.28, 14.61], [-7.79, 6.73, 14.9], [-11.85, 4.43, 15.0], [-6.16, 6.25, 15.92], [-7.48, 8.38, 16.01], [-4.62, 5.33, 16.91], [-5.87, 7.84, 17.05], [-7.27, 5.43, 17.29], [-8.67, 7.82, 17.47], [-3.4, 5.81, 18.44], [-10.23, 8.74, 18.5], [-5.19, 6.68, 19.49], [-9.46, 4.38, 19.5], [-13.6, 4.88, 7.34], [-0.85, 2.7, 7.63], [-8.86, 5.97, 8.68], [-1.97, 3.77, 8.78], [-10.53, 6.81, 9.55], [1.83, 4.24, 9.61], [0.45, 1.83, 10.01], [-0.8, 4.43, 10.08], [-11.71, 6.25, 11.1], [0.75, 3.48, 11.16], [-10.13, 5.31, 12.04], [-11.38, 7.91, 12.15], [-12.81, 5.46, 12.46], [-0.49, 2.87, 12.55], [-8.9, 5.91, 13.5], [-2.03, 3.83, 13.58], [-10.45, 6.86, 14.48], [1.86, 4.26, 14.59], [0.45, 1.83, 14.91], [-0.81, 4.39, 15.02], [-11.65, 6.26, 15.94], [0.79, 3.45, 16.0], [-10.16, 5.35, 16.96], [-11.35, 7.89, 17.05], [-12.84, 5.5, 17.31], [-0.43, 2.9, 17.55], [-8.72, 6.1, 18.53], [-2.09, 3.72, 18.41], [-10.54, 6.72, 19.5], [1.69, 4.28, 19.56], [-2.54, 4.88, 7.34], [-6.39, 2.7, 7.63], [-0.63, 1.09, 8.68], [-7.5, 3.77, 8.78], [-2.3, 1.94, 9.55], [-3.71, 4.24, 9.61], [-5.08, 1.83, 10.01], [-6.33, 4.43, 10.08], [-3.47, 1.38, 11.1], [-4.78, 3.48, 11.16], [0.94, 5.31, 12.04], [-3.15, 3.04, 12.15], [-1.74, 5.46, 12.46], [-6.03, 2.87, 12.55], [-0.67, 1.04, 13.5], [-7.56, 3.83, 13.58], [-2.23, 1.97, 14.49], [-3.68, 4.26, 14.57], [-5.11, 1.83, 14.9], [-6.33, 4.41, 14.99], [-3.5, 1.35, 15.94], [-4.76, 3.49, 15.94], [0.92, 5.29, 16.93], [-3.15, 3.01, 16.96], [-1.76, 5.44, 17.37], [-5.94, 2.92, 17.55], [-0.72, 1.03, 18.28], [-7.71, 3.88, 18.43], [-2.21, 1.93, 19.28], [-4.09, 4.02, 19.38], [-10.16, 4.2, 33.01], [-4.85, 7.62, 31.92], [-6.26, 5.18, 30.73], [-6.8, 7.12, 29.52], [-4.33, 5.66, 28.31], [-6.8, 7.12, 27.2], [-10.16, 4.2, 26.01], [-4.87, 7.57, 24.87], [-6.22, 5.01, 23.7], [-6.83, 6.84, 22.36], [-4.28, 5.65, 21.46], [-6.8, 6.32, 19.92], [-11.21, 8.1, 33.01], [-8.74, 6.64, 31.92], [-10.15, 4.2, 30.73], [-10.68, 6.15, 29.52], [-8.22, 4.69, 28.31], [-10.68, 6.15, 27.2], [-11.21, 8.1, 26.01], [-8.72, 6.51, 24.91], [-10.21, 3.95, 23.67], [-11.04, 5.59, 22.2], [-8.28, 4.41, 21.49], [-11.04, 5.08, 19.69], [-1.33, 2.26, 33.01], [-12.62, 5.67, 31.92], [-11.2, 8.1, 30.73], [2.03, 5.17, 29.52], [-9.27, 8.58, 28.31], [2.03, 5.18, 27.2], [-1.33, 2.25, 26.01], [-12.63, 5.57, 24.94], [-11.15, 7.69, 23.61], [2.11, 5.05, 22.76], [-9.34, 7.76, 21.34], [0.06, 0.3, 20.57], [-2.38, 6.15, 33.01], [0.09, 4.69, 31.92], [-1.32, 2.26, 30.73], [-1.86, 4.2, 29.52], [0.61, 2.74, 28.31], [-1.86, 4.2, 27.2], [-2.38, 6.15, 26.01], [0.12, 4.7, 24.95], [-1.21, 2.33, 23.68], [-1.77, 4.38, 22.68], [0.63, 3.13, 21.26], [-1.62, 4.91, 20.46], [-6.27, 5.18, 33.01], [-3.8, 3.72, 31.92], [-2.38, 6.15, 30.73], [-5.75, 3.23, 29.52], [-3.28, 1.76, 28.31], [-5.74, 3.23, 27.2], [-6.27, 5.18, 26.01], [-3.76, 3.78, 24.92], [-2.31, 6.36, 23.71], [-5.69, 3.23, 22.22], [-2.96, 2.16, 21.34], [-5.52, 3.18, 19.28]], "largest_force_eV_per_A": 0.076}, "notes_on_the_results": {"warnings": ["The joined cell has rearranged, moving an atom of Si in YSi₂ by 1.2 Å, and another search could end elsewhere."]}, "run_times": ["structure search with the learned potential PET-MAD and D3 (150 atoms): 514 s on 16 vCPUs (AMD EPYC).", "r²SCAN+rVV10 relaxation of a slab in our DFT code, 3 runs (60 to 150 atoms): 110 to 461 s each on 16 vCPUs (AMD EPYC, Intel Xeon).", "r²SCAN+rVV10 single point of a slab in our DFT code, 3 runs (60 to 150 atoms): 31 to 259 s each on 16 vCPUs (AMD EPYC, Intel Xeon)."]}